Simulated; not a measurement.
{"formula": "K2Tl3InI6", "space_group": "C2/m", "property": "electric field gradients and quadrupole couplings", "method": {"name": "r²SCAN+rVV10", "program": "dft", "known_error": "In our tests on 74 crystals, 83 quadrupole couplings of various elements lay typically 10% from the measured ones, and within 25% four times in five, though small ones can be far off."}, "notes": ["The gradients are for atoms at rest. Vzz is the tensor's principal value of largest size. A coupling is the size of eQVzz/h, for the isotope's tabulated quadrupole moment Q (Stone, IAEA, INDC(NDS)-0833, 2021). A site's number counts its element's sites in the structure's order.", "Spin–orbit coupling is left out, which can move the gradients at and beside Tl, In and I. In our tests it moved some heavy elements' by next to nothing, and Bi's in Bi₂Se₃ by over half.", "We haven't compared a gradient at Tl1 and Tl2 with measurement, so the known error doesn't cover it.", "The remaining notes are on the crystal's structure and ground state.", "Without spin–orbit coupling, the gap in r²SCAN+rVV10 of a halide of Tl or Pb is typically about 10% too narrow.", "With spin–orbit coupling a gap in r²SCAN+rVV10 is usually too narrow, so it needn't be nearer the real one than the gap without."], "values": {"sites": {"K": {"Vzz_1e21_V_per_m2": -0.03, "asymmetry": 0.39, "isotope": "39K", "quadrupole_coupling_size_MHz": 0.044, "highest_NQR_line_MHz": 0.022}, "Tl1": {"Vzz_1e21_V_per_m2": 1.26, "asymmetry": 0.36}, "Tl2": {"Vzz_1e21_V_per_m2": -0.52, "asymmetry": 0.3}, "In": {"Vzz_1e21_V_per_m2": 0.039, "asymmetry": 0.28, "isotope": "115In", "quadrupole_coupling_size_MHz": 0.722, "highest_NQR_line_MHz": 0.119}, "I1": {"Vzz_1e21_V_per_m2": 5.7, "asymmetry": 0.16, "Vzz_axis": "along its bonds to In and Tl", "isotope": "127I", "quadrupole_coupling_size_MHz": 94.8, "highest_NQR_line_MHz": 28.3}, "I2": {"Vzz_1e21_V_per_m2": 0.68, "asymmetry": 0.18, "Vzz_axis": "at 52° to its shortest bond (to K)", "isotope": "127I", "quadrupole_coupling_size_MHz": 11.4, "highest_NQR_line_MHz": 3.4}, "I3": {"Vzz_1e21_V_per_m2": -5.6, "asymmetry": 0.05, "Vzz_axis": "along its bonds to K and Tl", "isotope": "127I", "quadrupole_coupling_size_MHz": 93.2, "highest_NQR_line_MHz": 27.9}}}, "structure": {"cell": {"a": 21.49, "b": 4.911, "c": 9.871, "beta": 103.47}, "sites": [["K", "4i", 0.3338, 0, 0.1664], ["Tl", "2a", 0, 0, 0], ["Tl", "4i", 0.3329, 0, 0.6654], ["In", "2c", 0, 0, 0.5], ["I", "4i", 0.1659, 0, 0.5849], ["I", "4i", 0.1671, 0, 0.0835], ["I", "4i", 0.5002, 0, 0.7481]], "relaxed_in": "r²SCAN+rVV10", "starting_structure": "a calculated one from the Alexandria database"}, "ground_state": {"method": "r²SCAN+rVV10", "program": "dft", "energy_above_hull_meV_per_atom": 24, "magnetic_order": "none"}, "notes_on_the_results": {"notes": ["By Löwdin's projections, I1's p orbital along the axis of Vzz holds 1.75 electrons, and the two across it 1.83 each on average; I2's p orbital along the axis of Vzz holds 1.83 electrons, and the two across it 1.83 each on average; I3's p orbital along the axis of Vzz holds 1.82 electrons, and the two across it 1.74 each on average. These counts move charge from anions to cations, so they compare only between sites with like neighbours, and to about 0.03 electron. In our tests an imbalance of under 0.2 electron followed the gradient poorly."]}, "run_times": {"this_property": ["r²SCAN+rVV10 single point with electric field gradients (12 atoms, 96 k-points): 13 s on 16 vCPUs (Intel Xeon).", "r²SCAN+rVV10 single point (12 atoms, 96 k-points): 25 s on 16 vCPUs (Intel Xeon).", "Together these used 10 vCPU-minutes."]}}